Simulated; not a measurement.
{"formula": "SrSc4Au5", "space_group": "P4/mmm", "property": "Mössbauer parameters", "of": {"nucleus": "197Au"}, "method": {"name": "r²SCAN", "program": "dft", "known_error": "Those of linear gold(I) were 11 to 38% too small, and those of square-planar gold(III) up to 1.9 mm/s off, most of all where the measured one is near zero."}, "notes": ["Spin–orbit coupling is left out, which can move the gradients at and beside Au. In our tests it moved some heavy elements' by next to nothing, and Bi's in Bi₂Se₃ by over half.", "The line was fitted to shifts from −1.47 to +2.45 mm/s, so one outside that range may be further off."], "values": {"sites": {"Au1": {"isomer_shift_mm_per_s": null, "quadrupole_splitting_mm_per_s": -0.16, "Vzz_1e21_V_per_m2": -1.52, "asymmetry": 0, "Vzz_axis": "along c"}, "Au2": {"isomer_shift_mm_per_s": null, "quadrupole_splitting_mm_per_s": -0.44, "Vzz_1e21_V_per_m2": -4.17, "asymmetry": 0, "Vzz_axis": "along c (towards a neighbouring Au)"}, "Au3": {"isomer_shift_mm_per_s": null, "quadrupole_splitting_mm_per_s": -0.69, "Vzz_1e21_V_per_m2": -6.52, "asymmetry": 0, "Vzz_axis": "along c (towards a neighbouring Au)"}}}, "structure": {"cell": {"a": 3.443, "c": 17.477}, "sites": [["Sr", "1a", 0, 0, 0], ["Sc", "2g", 0, 0, 0.2137], ["Sc", "2g", 0, 0, 0.4053], ["Au", "1d", 0.5, 0.5, 0.5], ["Au", "2h", 0.5, 0.5, 0.1301], ["Au", "2h", 0.5, 0.5, 0.3103]], "relaxed_in": "r²SCAN", "starting_structure": "a calculated one from the Alexandria database"}, "ground_state": {"method": "r²SCAN", "program": "dft", "energy_above_hull_meV_per_atom": 29, "magnetic_order": "none"}, "notes_on_the_results": {"notes": ["The parameters are for atoms at rest. Velocities are for the γ ray of 77.3 keV. The splitting has the sign of eQVzz, for the ground level's tabulated quadrupole moment Q of +547 mb (Stone, IAEA, INDC(NDS)-0833, 2021). A site's number counts its element's sites in the structure's order.", "At Au1 the isomer shift comes out as +5.59 mm/s.", "At Au2 the isomer shift comes out as +6.39 mm/s.", "At Au3 the isomer shift comes out as +5.31 mm/s.", "By Löwdin's projections in the DFT code, Au1's d orbitals hold 9.61 electrons, and dxy + dx²−y² − (dxz + dyz)/2 − dz² is 0.00, with z along the axis of Vzz; Au2's d orbitals hold 9.61 electrons, and dxy + dx²−y² − (dxz + dyz)/2 − dz² is 0.00, with z along the axis of Vzz; Au3's d orbitals hold 9.61 electrons, and dxy + dx²−y² − (dxz + dyz)/2 − dz² is 0.00, with z along the axis of Vzz. These counts move charge from anions to cations, so they compare only between sites with like neighbours, and to about 0.03 electron. A positive imbalance makes Vzz more positive, but uneven p orbitals, which aren't counted, often outweigh it.", "The isomer shift is against a source in Pt, from the density at the nucleus by a straight line that is fitted to the measured shifts of 12 sites. It misses those by nearly a fifth of their range, so the shift isn't given as a value."]}, "run_times": {"this_property": ["r²SCAN single point with electric field gradients (10 atoms, 1,944 k-points): 3.4 min on 4 vCPUs (Intel Xeon).", "r²SCAN single point with electric field gradients on a coarser k-mesh as a check (10 atoms, 900 k-points): 81 s on 4 vCPUs (Intel Xeon).", "r²SCAN single point (10 atoms, 392 k-points): 29 s on 4 vCPUs (AMD EPYC).", "Together these used 21 vCPU-minutes."]}}